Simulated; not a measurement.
{"formula": "SiAs4Te7", "space_group": "P-3m1", "property": "Seebeck coefficient against doping and temperature", "of": {"carriers": "electrons"}, "method": {"name": "Boltzmann equation at a constant relaxation time, on HSE06's bands with spin–orbit coupling, as our own script fitted them to its levels and r²SCAN's", "program": "The DFT code and BoltzTraP2 26.3.1", "known_error": "In our tests on five undoped semimetals at 300 K, it had the wrong sign in two, and missed the measured coefficients by 8 to 79 μV/K, while it gave another, Fe₂VAl, a false gap of about 1 eV. In later tests with the DFT code on ScAs and WSi₂, whose bands overlap by over 1 eV, it had the right signs, and missed their small coefficients by up to 7 μV/K. In our tests on 16 doped crystals with gaps under 1 eV in r²SCAN, it missed 66 measured coefficients by 20 μV/K in the median, and nine in ten by under 70. Our checks add no k-points between the lines that a note describes, so a value can occasionally be off by several times what they show, above all where many bands cross near an edge, as in a supercell."}, "notes": ["The undoped values hang on the gap, and the coefficient above all on the assumption that electrons and holes have the same relaxation time.", "Each mass is that of one parabolic band with as many electrons and the same conductivity or Seebeck coefficient. Those are of the electrons alone, and count the undoped crystal's own among them.", "The values without an axis are for grains of all orientations side by side.", "While one sign of carrier conducts, the coefficient depends on how the relaxation time changes with energy, and not on its length. The second set of values has scattering in proportion to the density of states, which in doped crystals missed measurements by more, nearly always falling short, and sometimes had the wrong sign.", "The highest power factor is sought among the dopings of 10¹⁷ to 10²¹ per cm³ that give the coefficient the carriers' own sign, and leave the Fermi level within 0.5 eV of the gap.", "Doping only moves the Fermi level in the static crystal's bands, which is crude at 10²¹ per cm³. Phonon drag and polarons are left out, and whether the crystal can be so doped or so heated isn't calculated.", "The remaining notes are on the crystal's structure and ground state.", "With spin–orbit coupling a gap in r²SCAN+rVV10 is usually too narrow, so it needn't be nearer the real one than the gap without."], "caution": "The crystal's structure or ground state is in some doubt; see the notes after the results.", "values": {"net_doping_per_cm3": [1e+18, 1e+19, 1e+20, 1e+21], "seebeck_coefficient_microvolt_per_K": {"300 K": [-255, -206, -113, -44], "600 K": [-62, -145, -177, null], "900 K": [null, null, -177, null]}, "seebeck_coefficient_with_scattering_by_density_of_states_microvolt_per_K": {"300 K": [-219, -77, -16, 23], "600 K": [-138, -132, -65, 10], "900 K": [-97, -99, -92, -11]}, "seebeck_coefficient_by_axis_microvolt_per_K": {"a": {"300 K": [-275, -200, -110, -36], "600 K": [-96, -167, -174, -70], "900 K": [-89, -105, -178, -102]}, "c": {"300 K": [37, -321, -140, null], "600 K": [null, null, null, null], "900 K": [null, null, null, null]}}, "conductivity_over_relaxation_time_1e18_per_ohm_m_s": {"300 K": [0.21, 1.5, 11, 61], "600 K": [2.1, 2.5, 9.9, 60], "900 K": [6.5, 6.6, 10, null]}, "conductivity_over_relaxation_time_by_axis_1e18_per_ohm_m_s": {"a": {"300 K": [0.3, 2.1, 15, 79], "600 K": [2.7, 3.2, 13, 76], "900 K": [8.0, 8.3, 13, 68]}, "c": {"300 K": [0.042, 0.24, 3.9, null], "600 K": [1.0, 1.0, 3.4, null], "900 K": [3.4, 3.4, null, null]}}, "undoped_seebeck_coefficient_microvolt_per_K": {"300 K": -9, "600 K": -51, "900 K": null}, "undoped_seebeck_coefficient_with_scattering_by_density_of_states_microvolt_per_K": {"300 K": -267, "600 K": -138, "900 K": -97}, "undoped_seebeck_coefficient_by_axis_microvolt_per_K": {"a": {"300 K": -87, "600 K": -86, "900 K": -87}, "c": {"300 K": 428, "600 K": null, "900 K": null}}, "undoped_conductivity_over_relaxation_time_1e18_per_ohm_m_s": {"300 K": 0.13, "600 K": 2.1, "900 K": 6.5}, "undoped_conductivity_over_relaxation_time_by_axis_1e18_per_ohm_m_s": {"a": {"300 K": 0.16, "600 K": 2.6, "900 K": 8.0}, "c": {"300 K": 0.058, "600 K": 1.1, "900 K": 3.4}}, "undoped_carriers_of_each_sign_per_cm3": {"300 K": 4.6e+17, "600 K": 1.2e+19, "900 K": 4.8e+19}, "fermi_level_above_the_conduction_band_bottom_eV": {"300 K": [-0.02, 0.04, 0.14, 0.38], "600 K": [-0.02, 0.0, 0.11, 0.35], "900 K": [-0.01, -0.01, 0.06, 0.31]}, "conductivity_mass_in_electron_masses": {"300 K": [0.17, 0.19, 0.25, 0.46], "600 K": [0.25, 0.26, 0.29, 0.47], "900 K": [0.33, 0.34, 0.35, null]}, "seebeck_mass_in_electron_masses": {"300 K": [0.35, 0.47, 0.9, 1.5], "600 K": [0.75, 0.76, 0.89, null], "900 K": [null, null, 1.0, null]}, "highest_power_factor_over_relaxation_time_1e10_W_per_m_K2_s": {"300 K": null, "600 K": null, "900 K": null}, "doping_at_that_power_factor_per_cm3": {"300 K": null, "600 K": null, "900 K": null}, "seebeck_coefficient_at_that_power_factor_microvolt_per_K": {"300 K": null, "600 K": null, "900 K": null}, "with_a_coefficient_of_at_least_100_microvolt_per_K": {"highest_power_factor_over_relaxation_time_1e10_W_per_m_K2_s": {"600 K": null}, "doping_at_that_power_factor_per_cm3": {"600 K": null}, "seebeck_coefficient_at_that_power_factor_microvolt_per_K": {"600 K": null}}, "gap_of_these_bands_eV": 0.17}, "structure": {"cell": {"a": 4.054, "c": 23.081}, "sites": [["Si", "1a", 0, 0, 0], ["As", "2d", "1/3", "2/3", 0.1527], ["As", "2d", "1/3", "2/3", 0.4203], ["Te", "1b", 0, 0, 0.5], ["Te", "2c", 0, 0, 0.2212], ["Te", "2d", "1/3", "2/3", 0.6486], ["Te", "2d", "1/3", "2/3", 0.9291]], "relaxed_in": "r²SCAN+rVV10", "starting_structure": "a calculated one from the Alexandria database"}, "ground_state": {"method": "r²SCAN+rVV10", "program": "dft", "energy_above_hull_meV_per_atom": 73, "magnetic_order": "none"}, "notes_on_the_results": {"notes": ["The bands are r²SCAN's, corrected by a fit to HSE06's own levels at 46 k-points. Near the edges the fit misses a point that is left out of it by about 10 meV, on average.", "The bands have a gap of 0.17 eV, against a gap of 0.01 eV in r²SCAN with spin–orbit coupling. HSE06 was made self-consistent on a thin k-mesh, which can widen a narrow gap by about 0.05 eV.", "The sums count the calculated bands' states within 1.2 eV of the band edges, with BoltzTraP2's limit on the Fermi function's argument (fd._FD_XMAX) set to 60. For the second set, our script finds the mean squared velocity at each energy in bins of 0.005 meV, on up to eight randomly shifted k-meshes.", "BoltzTraP2 interpolated the bands from 1,685 k-points that symmetry leaves distinct, and misses further points near the edges by about 1 meV. The crystal's lattice planes lie up to 23.1 Å apart, so each k-point near a band edge was put on a line of 16 across the zone, at right angles to those planes. As a check, the sums were repeated with lines of half as many, and with a Fourier series that is smoother from one line to the next, and on a coarser mesh of the interpolated bands, each time with other random shifts. That changes the given tables of Seebeck coefficients and conductivities by 5% or less, with a coefficient's size taken as at least 86 μV/K and at most 500. Any that it changes by over 5%, or doesn't give, is null, as is an axis's coefficient wherever its conductivity is. So is any mass or power factor that rests on one, or itself changes by over 10%, or whose best doping isn't settled.", "The undoped crystal's own electrons and holes change the coefficient by 10 μV/K or more up to 10¹⁸ per cm³ at 300 K, up to 10¹⁹ at 600 K and up to 10²⁰ at 900 K, and the second set's often at heavier doping and lower temperature too. Those values hang on the gap, and on giving electrons and holes the same relaxation time.", "The remaining notes are on the crystal's structure and ground state.", "In r²SCAN+rVV10, a gap as narrow as this crystal's is often half the real one, or less.", "Spin–orbit coupling takes the ground state's density of states at the Fermi level from 0.00 to 0.02 per eV per atom."]}, "run_times": {"this_property": ["r²SCAN single point, 2 runs (12 atoms): 4 s (36 k-points) and 8 s (144 k-points) on 4 vCPUs (AMD EPYC).", "r²SCAN single point with band energies, 4 runs (12 atoms, 144 k-points): from 8 s (bands at 51 k-points) to 22 s (bands at 125 k-points) on 16 vCPUs (AMD EPYC), summing to 65 s.", "r²SCAN single point with band energies, 2 runs (12 atoms, 144 k-points): 10 s (bands at 10 k-points) and 12 s (bands at 19 k-points) on 4 vCPUs (AMD EPYC).", "r²SCAN+SOC single point with band energies, 8 runs (12 atoms, 98 k-points): from 9 s (bands at 4 k-points) to 81 s (bands at 61 k-points) on 16 vCPUs, summing to 4.9 min.", "Gaussian-process model of a hybrid's correction to the bands, 4 runs: 2 s each on 4 vCPUs (AMD EPYC), summing to 8 s.", "HSE06+SOC single point with band energies, 6 runs (12 atoms, 16 k-points, light settings): from 67 s to 2.0 min (both of those: bands at 6 k-points) on 32 vCPUs, summing to 11 min.", "r²SCAN+SOC single point with band energies, 17 runs (12 atoms, 98 k-points): from 39 s to 70 s (both of those: bands at 82 k-points) on 16 vCPUs (Intel Xeon), summing to 15 min.", "BoltzTraP2, band interpolation and Boltzmann transport, 4 runs (12 atoms, 13 bands): from 43 s (849 irreducible k-points) to 2.1 min (1,685 irreducible k-points) on 4 vCPUs (Intel Xeon), summing to 6.2 min.", "Together these used 12 vCPU-hours."]}}